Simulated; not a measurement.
{"formula": "CuCN2", "space_group": "Cmcm", "property": "Bader charges", "method": {"name": "r²SCAN, with Bader's analysis of the density", "program": "our DFT code", "known_error": "In our tests on over 100 crystals, our DFT code's and VASP's mean charges of an element differed by 0.01 e in the median, and by about 0.3 e at most, in perchlorates, where our DFT code's match a calculation with all the electrons."}, "notes": ["A Bader charge is not an oxidation state: in a salt it's usually smaller, and in an alloy it also counts how the atoms share the space.", "Our own script averages the atoms' charges, and gives any maximum of the density on a bond between two like atoms of a non-metal or metalloid to those atoms.", "The remaining notes are on the crystal's structure and ground state.", "A non-collinear magnetic order, of which none was calculated, may be lower.", "r²SCAN can choose the wrong magnetic order, or give one to a crystal that really has none."], "caution": "The crystal's structure or ground state is in some doubt; see the notes after the results.", "values": {"mean_charges_e": {"Cu": 1.11, "C": 1.77, "N": -1.44}, "mean_basin_volumes_Å3": {"Cu": 10.2, "C": 6.3, "N": 13.7}}, "structure": {"cell": {"a": 2.971, "b": 6.276, "c": 9.409}, "sites": [["Cu", "4a", 0, 0, 0], ["C", "4c", 0, 0.3942, 0.25], ["N", "8f", 0, 0.3868, 0.1198]], "relaxed_in": "r²SCAN", "starting_structure": "a measured one from the Crystallography Open Database"}, "ground_state": {"method": "r²SCAN", "program": "our DFT code", "energy_above_hull_meV_per_atom": 303, "magnetic_order": "antiferromagnetic"}, "notes_on_the_results": {"notes": ["The remaining notes are on the crystal's structure and ground state.", "Without a U, the gap in r²SCAN of a compound with moments on an open d shell can be several times too narrow."]}, "run_times": {"this_property": ["Our DFT code, r²SCAN single point with Bader charges (16 atoms, 216 k-points, spin-polarised): 16 s on 16 vCPUs (AMD EPYC)."]}}